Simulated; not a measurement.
{"formula": "ZnCoPdO4", "space_group": "Imma", "property": "relaxed structure and formation energy", "method": {"name": "r²SCAN", "program": "dft", "known_error": "On oxides and halides in our tests, it missed measured formation enthalpies by 0.07 eV per atom and volumes by 1% on average. Its competing phases and elements may have used any of our builds. Put on one zero, their energies agreed within 0.13 meV per atom in nine of ten, but about one magnetic run in fifty ended in another state."}, "notes": ["A learned potential took the relaxation's first steps, and DFT finished it. No distortion of lower symmetry was looked for, except any that an order of spins or orbitals brings, so the crystal may be unstable against one.", "The hull is built from a list of measured and predicted phases of these elements, in the same method. Most of those were relaxed by a learned potential and then loosely by DFT, which in a few left the potential's cell as it was.", "In our tests the cohesive energies of 22 transition metals missed by 0.4 eV per atom on average, and a compound carries its elements' errors in proportion.", "A label such as O1 counts that element's sites, in the structure's order.", "Our list of phases has no other structure of this formula, so none was compared.", "Its gap is called direct or indirect in the zone of the magnetic cell, which is twice as large as the crystal's primitive cell and folds its bands.", "r²SCAN can choose the wrong magnetic order, or give one to a crystal that really has none."], "caution": "Some of these results are doubtful; see the notes after them.", "structure": {"cell": {"a": 5.749, "b": 5.835, "c": 8.75}, "sites": [["Zn", "4e", 0, 0.25, 0.6185], ["Co", "4c", 0.25, 0.25, 0.25], ["Pd", "4a", 0, 0, 0], ["O", "8h", 0, 0.0302, 0.2563], ["O", "8i", 0.2384, 0.25, 0.0323]], "relaxed_in": "r²SCAN", "before_relaxation": {"source": "a calculated one from the Alexandria database", "space_group": "Imma", "cell": {"a": 5.928, "b": 6.128, "c": 8.777}, "sites": [["Zn", "4e", 0, 0.25, 0.6459], ["Co", "4c", 0.25, 0.25, 0.25], ["Pd", "4a", 0, 0, 0], ["O", "8h", 0, 0.0209, 0.2324], ["O", "8i", 0.2311, 0.25, 0.0023]]}}, "values": {"formation_energy_eV_per_atom": -1.085, "energy_above_hull_meV_per_atom": 101, "cohesive_energy_eV_per_atom": 4.18, "band_gap_eV": 0.32, "gap_is_direct": false, "least_direct_gap_eV": 0.56, "density_g_per_cm3": 6.67, "volume_Å3_per_atom": 10.48, "magnetic_order": "antiferromagnetic", "kind_of_order_is_decided_in_this_method": true, "net_moment_μB_per_formula_unit": 0.0, "dimensions_of_bonding": 3, "is_polar": false, "nearest_neighbours_Å": {"Co–O": 1.91, "Zn–O": 1.97, "Pd–O": 2.02}, "neighbours": {"Zn": "4 O (2 at 1.97 and 2 at 2.00 Å) [ZnO₄ tetrahedron, angles 97 to 112°]", "Co": "6 O (2 at 1.91 and 4 at 1.93 Å) [CoO₆ octahedron, angles 83 to 97°]", "Pd": "6 O (4 at 2.02 and 2 at 2.25 Å)", "O1": "2 Co at 1.93 Å, 1 Zn at 1.97 Å and 1 Pd at 2.25 Å", "O2": "1 Co at 1.91 Å, 1 Zn at 2.00 Å and 2 Pd at 2.02 Å"}, "shortest_distances_of_other_pairs_Å": {"Co–Co": 2.87, "Pd–Pd": 2.92, "Co–Pd": 3.0, "Zn–Pd": 3.39, "Zn–Co": 3.45, "Zn–Zn": 3.58}, "lowest_mixture_of_other_formulas": [{"formula": "ZnCo2O4", "space_group": "Fd-3m", "share_of_atoms": 0.5, "formation_energy_eV_per_atom": -1.5, "structure_is_from": "the Materials Project"}, {"formula": "ZnPd3O6", "space_group": "Cmmm", "share_of_atoms": 0.238, "formation_energy_eV_per_atom": -0.772, "structure_is_by_analogy": true}, {"formula": "Zn2PdO4", "space_group": "P4_122", "share_of_atoms": 0.167, "formation_energy_eV_per_atom": -1.18, "structure_is_from": "Alexandria"}, {"formula": "PdO", "space_group": "P4_2/mmc", "share_of_atoms": 0.095, "formation_energy_eV_per_atom": -0.586, "structure_is_from": "the Materials Project"}], "energy_above_that_mixture_meV_per_atom": 101}, "notes_on_the_results": {"notes": ["Through its 4 O, Zn shares corners with 6 Co and 6 Pd. Through its 6 O, Co shares edges with 2 Co and 4 Pd, and corners with 6 Zn. Through its 6 O, Pd shares edges with 4 Co and 2 Pd, and corners with 6 Zn.", "The formation energy is relative to hcp Zn, ferromagnetic fcc Co (lower in r²SCAN than its usual form), fcc Pd (ferromagnetic in r²SCAN, unlike the real metal; the moments lower that metal by about 10 meV per Pd atom) and O₂ molecules.", "Without a U, the gap in r²SCAN of a compound with moments on an open d shell can be several times too narrow."]}, "run_times": {"relaxation_and_ground_state": ["The learned potential PET-OMat, first guess at the structure, which DFT may not use (14 atoms): 7 s on 4 vCPUs (Intel Xeon).", "r²SCAN single point, 23 runs: from 7 s (14 atoms, 72 k-points, light settings) to 59 s (14 atoms, 5×5×5 k-mesh, spin-polarised, light settings) on 4 vCPUs (AMD EPYC), summing to 7.6 min.", "r²SCAN single point, 25 runs: from 8 s (14 atoms, 5×5×5 k-mesh, spin-polarised, light settings) to 1.9 min (28 atoms, 300 k-points, spin-polarised) on 16 vCPUs (AMD EPYC), summing to 8.8 min.", "r²SCAN relaxation, 7 runs: from 13 s (28 atoms, 72 k-points, spin-polarised, 5 steps) to 97 s (28 atoms, 300 k-points, spin-polarised, 5 steps) on 16 vCPUs (AMD EPYC), summing to 5.1 min.", "r²SCAN single point with band energies, 3 runs (28 atoms, 150 k-points, spin-polarised): from 25 s (bands at 27 k-points) to 43 s (bands at 109 k-points) on 16 vCPUs (AMD EPYC), summing to 1.8 min.", "Together these used 4.7 vCPU-hours."]}}